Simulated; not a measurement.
{"formula": "C6H7NS", "space_group": "Pc", "property": "refractive index and optical absorption", "method": {"name": "r²SCAN+rVV10 by independent particles, moved to HSE06's gap, without excitons, local fields, phonons or spin–orbit coupling", "program": "dft", "known_error": "In our tests on three crystals of molecules or rare-gas atoms the refractive index was 6 to 9% too high, partly because their relaxed cells are denser than the measured ones."}, "notes": ["Local fields, which are strong in a molecule or a molecular ion, would lower the index most along its bonds, and can halve the birefringence.", "The onsets rest on HSE06's gap, which is too narrow in such crystals, and leave out excitons, which lower a real edge and so take back much of that error, or reverse it. In our two tests, that gap lay 0.3 and 0.4 eV above the measured edge of absorption.", "Coordinates of k are in the reciprocal axes of the conventional cell.", "The remaining notes are on the crystal's structure and ground state.", "In a crystal of molecules, the gap in r²SCAN+rVV10 was typically 35 to 45% narrower than by G₀W₀ in our tests."], "values": {"refractive_index_at_long_wavelengths": 1.88, "electronic_permittivity": 3.53, "refractive_index_at_589_nm": 1.94, "refractive_index_at_589_nm_by_polarisation": {"at 8° from c": 1.72, "along b": 1.9, "nearly perpendicular to the bc plane": 2.18}, "birefringence_at_long_wavelengths": 0.385, "birefringence_at_589_nm": 0.456, "abbe_number": 18, "onset_of_direct_absorption_at_1_per_μm_eV": 3.71, "onset_above_band_gap_eV": 0.05, "onset_of_direct_absorption_at_10_per_μm_eV": 4.17, "direct_absorption_at_589_nm_per_μm": 0, "efficiency_of_an_ideal_solar_cell_0.5_μm_thick_by_direct_absorption_percent": 0.5}, "structure": {"cell": {"a": 7.101, "b": 5.887, "c": 7.346, "beta": 105.24}, "sites": [["C", "2a", 0, 0.0612, 0], ["C", "2a", 0.0396, 0.4242, 0.8631], ["C", "2a", 0.1225, 0.2402, 0.9777], ["C", "2a", 0.7225, 0.2541, 0.8033], ["C", "2a", 0.8016, 0.068, 0.9135], ["C", "2a", 0.8405, 0.4321, 0.7766], ["H", "2a", 0.06, 0.0831, 0.5879], ["H", "2a", 0.1318, 0.4367, 0.3416], ["H", "2a", 0.458, 0.1159, 0.6493], ["H", "2a", 0.466, 0.4119, 0.6509], ["H", "2a", 0.4492, 0.2621, 0.8431], ["H", "2a", 0.7077, 0.0706, 0.4319], ["H", "2a", 0.779, 0.4231, 0.1898], ["N", "2a", 0.5124, 0.2629, 0.7263], ["S", "2a", 0.3732, 0.2348, 0.0926]], "relaxed_in": "r²SCAN+rVV10", "starting_structure": "a measured one from the Crystallography Open Database"}, "ground_state": {"method": "r²SCAN+rVV10", "program": "dft", "energy_above_hull_meV_per_atom": 145, "magnetic_order": "none"}, "notes_on_the_results": {"notes": ["Every transition is moved up by 0.75 eV, which makes the least direct gap 3.68 eV, as in HSE06. That is also its band gap, to within 0.02 eV.", "The transition across r²SCAN+rVV10's least direct gap, at the zone-boundary point k = (0.5, 0, 0), is weak: its Kane energy 2|p|²/m is 0.29 eV, as a mean over polarisations. The first transition at that point whose mean Kane energy is 1 eV or more lies 0.82 eV higher.", "Some polarisation reaches 1 per μm at 3.68 eV, and at 4.08 eV all of them do, a spread of 0.40 eV. The first polarisation lies along b and the last at 11° from c, 90° apart.", "Up to 11 eV, the mean ε₂, smoothed by 0.1 eV, has peaks of 5.2 at 4.7 eV, 6.4 at 6.1 eV and 2.8 at 10.4 eV.", "The remaining notes are on the crystal's structure and ground state.", "Its volume ends 5% smaller than in the measured structure from which it began. The calculation leaves out thermal and zero-point expansion.", "Another structure of this formula, in space group P2_1/c, made of separate C₆H₇NS molecules whose atoms are bonded differently, lies 8 meV per atom below the crystal."]}, "run_times": {"this_property": ["HSE06 single point with band energies (30 atoms, 36 k-points, bands at 7 k-points): 31 s on 16 vCPUs (AMD EPYC).", "r²SCAN+rVV10 single point with independent-particle optics (30 atoms, 60 k-points, 30-point k-mesh for the optics, 115 bands, k·p interpolation between the k-points): 18 s on 16 vCPUs (AMD EPYC).", "r²SCAN+rVV10 single point with independent-particle optics (30 atoms, 60 k-points, 1 k-point for the optics, 43 empty bands): 21 s on 16 vCPUs (Intel Xeon).", "Together these used 19 vCPU-minutes."]}}